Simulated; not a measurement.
{"formula": "CuSbO3F", "space_group": "P-1", "property": "band gap", "method": {"name": "HSE06, without phonons or spin–orbit coupling, but for the values that name the coupling", "program": "dft", "known_error": "In our tests on nine magnetic oxides of copper, HSE06's gap was always wider than the measured one, by 1.4 eV on average."}, "notes": ["Whether the gap is direct is judged in the zone of the magnetic cell, which is twice as large as the crystal's primitive cell and folds its bands.", "Excitations within a partly filled d shell can absorb light far below this gap.", "That is with the moments along c, and is only an estimate, since a magnet's band edges may be other states in the two methods.", "The remaining notes are on the crystal's structure and ground state.", "r²SCAN can choose the wrong magnetic order, or give one to a crystal that really has none."], "values": {"band_gap_eV": 2.74, "gap_type": "indirect", "least_direct_gap_eV": 2.84, "band_gap_with_spin_orbit_eV": 2.74, "sizes_of_the_largest_moments_within_atomic_spheres_μB": {"Cu": 0.75}}, "structure": {"cell": {"a": 3.876, "b": 6.641, "c": 6.664, "alpha": 59.33, "beta": 83.22, "gamma": 79.62}, "sites": [["Cu", "2i", 0.2298, 0.3465, 0.2003], ["Sb", "2i", 0.2404, 0.185, 0.7784], ["O", "2i", 0.1688, 0.4036, 0.894], ["O", "2i", 0.2483, 0.9101, 0.1338], ["O", "2i", 0.2917, 0.371, 0.4567], ["F", "2i", 0.3428, 0.8952, 0.7368]], "relaxed_in": "r²SCAN", "starting_structure": "a calculated one from the Open Quantum Materials Database"}, "ground_state": {"method": "r²SCAN", "program": "dft", "energy_above_hull_meV_per_atom": 112, "band_gap_eV": 1.33, "band_gap_with_spin_orbit_eV": 1.33, "magnetic_order": "antiferromagnetic"}, "notes_on_the_results": {"notes": ["Spin–orbit coupling doesn't change the gap in r²SCAN on this structure, and so is taken not to change HSE06's."]}, "run_times": {"this_property": ["HSE06 single point with band energies (24 atoms, 36 k-points, bands at 9 k-points, spin-polarised): 81 s on 16 vCPUs (AMD EPYC)."]}}